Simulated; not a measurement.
{"formula": "La3Pd2Pt7", "space_group": "R-3m", "property": "optical response and colour of a metal", "method": {"name": "r²SCAN", "program": "dft", "known_error": "In our tests on 21 metals, its reflectance near 633 nm missed the measured one by 4 percentage points in the median, but by 19 to 28 in copper, TiN and AuAl₂, and in an earlier test by 38 in VN."}, "notes": ["The spectrum is that of independent particles, without local fields or spin–orbit coupling. The free electrons' damping isn't calculated, but taken as 0.1 eV. The transitions between bands are smeared by 0.1 eV, and their lifetimes, which would smooth peaks and dips, are left out.", "A reflectance is a flat surface's at normal incidence, and the colour is that of its mirror reflection in daylight. They and ε are means over polarisations. The film is free-standing and has that mean ε, and the sunlight is AM1.5G. The sphere is far smaller than the wavelength, and a value for a range is a mean over photon energy.", "r²SCAN misplaces the f levels of La, so the transitions from or to them are unreliable.", "The lowest plasmon is taken as the first energy at which ε₁ rises through zero with an ε₂ under 2, or under 5 if that zero is sharp."], "values": {"unscreened_plasma_energy_of_free_electrons_eV": 3.01, "least_unscreened_plasma_energy_over_polarisations_eV": 2.35, "polarisation_of_plasmon_and_onset": "across c", "lowest_plasmon_eV": null, "interband_onset_eV": null, "reflectance_percent": {"450 nm": 53, "550 nm": 58, "633 nm": 60, "650 nm": 60}, "permittivity_at_633_nm": {"ε1": -3.2, "ε2": 25}, "interband_ε2": {"0.5 eV": 75, "0.75 eV": 41, "1 eV": 32, "1.25 eV": 28, "1.5 eV": 34, "2 eV": 24, "3 eV": 16, "5 eV": 8.1}, "plasmonic_quality_−ε1/ε2_at_633_nm": 0.13, "colour_CIELAB": {"L*": 81, "a*": 1, "b*": 4, "C*": 4}, "sunlight_absorbed_by_an_opaque_piece_percent": 41, "daylight_through_a_10_nm_film_percent": 21, "width_of_hyperbolic_range_eV": 0.0, "absorption_of_a_small_sphere_in_water_um2_per_um3": {"400 to 700 nm": 14, "700 to 1350 nm": 4.3}, "mean_interband_ε2_from_800_to_2500_nm": 38}, "structure": {"cell": {"a": 5.443, "c": 27.073}, "sites": [["La", "3a", 0, 0, 0], ["La", "6c", 0, 0, 0.1389], ["Pd", "6c", 0, 0, 0.3326], ["Pt", "3b", 0, 0, 0.5], ["Pt", "18h", 0.1655, 0.8345, 0.2493]], "relaxed_in": "r²SCAN", "starting_structure": "a calculated one from the Alexandria database"}, "ground_state": {"method": "r²SCAN", "program": "dft", "energy_above_hull_meV_per_atom": 0, "magnetic_order": "none"}, "notes_on_the_results": {"notes": ["The free electrons' plasma energy is 3.01 eV (3.3 across c and 2.3 along c). The plasmon is given for light polarised across c, where the crystal conducts best. That polarisation's ε₁ first rises through zero at 1.20 eV, but with an ε₂ of 25 that is too damped to count as a plasmon. That polarisation has no plasmon up to 24 eV.", "For light polarised across c, the ε₂ of the transitions between bands is already over 1 at 0.3 eV, the lowest energy that is looked at, so no onset is given.", "At 633 nm, by axis, ε is 3.1 + 24i across c and −16 + 26i along c. Depending on the polarisation, it reflects 55% across c and 71% along c, a contrast of 16 points.", "The absorption of a small sphere of it in water has no strong, clear peak between 0.5 and 5 eV, but rises to 61 μm² per μm³ by 5 eV. The sphere's plasmon needs ε₁ near −3.5 and a small ε₂.", "From 1.57 eV to 2.61 eV, ε₁ is negative for one polarisation and positive for another, and that is the widest of several such stretches. But to count as hyperbolic it has to be larger in size than ε₂ in both, and no such range is 0.05 eV wide. Within that stretch it comes nearest at 1.69 eV, where ε is 5.9 + 27i across c and −10 + 45i along c."]}, "run_times": {"this_property": ["r²SCAN single point with independent-particle optics (12 atoms, 256 k-points, 247 bands, k·p interpolation between the k-points): 3.5 min on 4 vCPUs (AMD EPYC)."]}}